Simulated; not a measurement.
{"material": "amorphous SiO₂/largely crystalline HfO₂ with an oxide layer of 50% In and 50% Sn", "family": "dipole layers between amorphous silica and largely crystalline hafnia", "design": {"dopant": "Sn", "codopant": "In", "share": 50}, "added_cations_1e14_per_cm2": {"In": 3.63, "Sn": 3.63}, "method": "Learned potentials made this structure. NEP89 quenched the two films, and PET-MAD relaxed them, and then, with every mass set to 25 u, melted the middle of the stack at 5000 K, held it at 3200 K for 4.5 ps, cooled it to 1400 K in 9 ps and then to 100 K, and relaxed it. r²SCAN at 500 eV (PAW, Γ point, dipole correction) then relaxed it for up to 12 steps, towards 0.12 eV/Å. Atoms tagged 0 stayed where the potentials put them, and those tagged 2 moved as one body. The undoped stacks' and crystalline oxides' values were calculated beforehand in the DFT code, with the same PAW files. A threshold shift is the vacuum step of a blank, which is the same stack with a layer of HfO₂, less this stack's.", "check_against_measurements": "This method missed its check: for six elements, differences between mean shifts were 0.32 V off, where 0.25 was allowed and predicting no change gives 0.44. That supports a large change's direction, and not its size. The other quantities are unchecked. No measured shift was compared for In. No measured shift was compared for Sn.", "limits": "There is no silicon channel, gate metal or fixed charge, and the layer was put at the interface by hand. The potentials have no explicit long-range electrostatics. PET-MAD's energies favour large dipoles more than r²SCAN's do, so it probably exaggerates differences between layers. The slab's free faces can set its gap. The melt's height is fixed by an assumed volume for each oxide, which the added thickness mostly repeats.", "note": "This is one small glass. Its step scatters from glass to glass by 0.6 to 1.2 V, depending on the layer, so only the mean of many is a prediction. A state's shares are as the DFT code divides it among the atoms, and another division would give other shares.", "zero_of_the_shifts": "The blank only adds HfO₂ to HfO₂, which should shift nothing, yet its vacuum step lies 0.26 ± 0.05 V from that of the stack with no layer, for an unknown cause. So the zero of these shifts is unsure by about that much, and those from the blank were mostly more negative than the measured ones. This layer's mean shift is negative from the blank and positive from the stack with no layer, so the calculation doesn't show which way it moves a threshold.", "threshold_shift_of_all_cells_V": {"mean": -0.106, "standard_error": 0.069, "cells": 125, "mean_from_the_stack_with_no_layer": 0.149}, "r2SCAN": {"vacuum_step_hafnia_less_silica_eV": -1.286, "slab_gap_eV": 2.661, "highest_filled_state_shares": {"O": 0.95, "Si": 0.0, "Hf": 0.04, "Sn": 0.0, "In": 0.01}, "lowest_empty_state_shares": {"O": 0.55, "Si": 0.01, "Hf": 0.04, "Sn": 0.09, "In": 0.3}, "threshold_shift_V": -0.097, "largest_force_left_eV_per_angstrom": 0.533, "dopants": {"In": {"effective_coordination_number": 4.7, "oxygen_bond_angstrom": 2.145, "share_of_its_oxygens_on_Si": 0.13, "share_of_its_oxygens_on_Hf": 0.67}, "Sn": {"effective_coordination_number": 4.89, "oxygen_bond_angstrom": 2.015, "share_of_its_oxygens_on_Si": 0.29, "share_of_its_oxygens_on_Hf": 0.53}}, "Si_O_Si_bridges": 45, "oxygens_on_one_Si": 6, "O_O_bonds": 0}, "structure_from_the_learned_potentials": {"cell_angstrom": [10.5, 10.5, 29.0], "elements": "O O O O O O O O Si O Si O O O Si O Si O O Si O Si O O Si Si Si O O O Si O O O Si O Si O O O Si O O O O O O O O Si Si Si Si O Si O O O O Si O O Si O Si O Si O O O Si Si Hf O O Hf Hf O O O O Hf O O O O O Hf O Hf O O O O Hf O O Hf O Hf O Hf O O O O O O Hf O O O O Hf Hf Hf O Hf O O Hf O O O Hf O Hf O O O Hf Hf O O Hf O Hf O O O Hf O Hf O O O Sn O O O In O In O Sn O Sn Sn O O In O O O O In", "tags": "0010101011011011001010000001111001010101011010001010001011110011101010112121222212122121111211212112121222112222121121221121221221221121111212111111111111111111111111", "positions_angstrom": [[5.346, 7.885, 5.458], [6.791, 5.822, 5.859], [7.172, 10.468, 10.468], [0.037, 2.566, 6.674], [7.632, 8.195, 11.73], [3.437, 4.273, 8.093], [9.198, 5.464, 14.919], [1.665, 0.792, 5.706], [3.884, 8.499, 11.485], [6.241, 2.322, 11.7], [1.586, 2.216, 6.468], [7.446, 5.357, 9.933], [0.438, 0.412, 12.798], [2.336, 8.826, 7.205], [7.775, 9.905, 9.093], [1.779, 3.624, 9.849], [7.77, 0.373, 6.307], [4.191, 5.452, 5.835], [3.845, 7.067, 12.255], [1.474, 7.513, 7.681], [4.7, 4.556, 11.664], [8.383, 5.905, 6.128], [7.542, 0.557, 7.903], [5.347, 9.317, 7.655], [9.937, 8.491, 5.918], [5.214, 8.133, 8.77], [2.143, 9.734, 5.844], [9.934, 4.569, 9.61], [5.174, 9.372, 11.905], [2.558, 9.326, 11.952], [10.246, 1.857, 12.652], [5.153, 6.782, 7.854], [8.458, 3.424, 7.994], [3.947, 2.389, 12.909], [2.932, 2.97, 8.908], [0.722, 8.607, 13.803], [5.375, 6.476, 6.257], [7.083, 0.043, 13.045], [8.534, 5.994, 7.754], [4.034, 8.38, 9.828], [9.028, 3.075, 6.496], [6.513, 2.218, 14.355], [9.101, 7.086, 10.111], [8.937, 9.77, 6.008], [0.487, 4.876, 11.992], [9.098, 7.178, 5.382], [3.725, 9.862, 5.403], [1.899, 6.135, 6.902], [9.321, 9.448, 9.121], [8.52, 4.809, 8.864], [6.778, 9.56, 11.798], [2.922, 4.879, 6.662], [5.168, 9.394, 6.026], [10.449, 7.977, 7.373], [7.084, 1.694, 12.954], [0.84, 8.941, 5.14], [6.892, 8.293, 9.197], [0.008, 2.436, 11.19], [8.668, 2.003, 12.904], [0.435, 3.929, 10.677], [6.382, 10.398, 5.593], [2.355, 1.893, 7.855], [1.006, 9.438, 12.424], [4.056, 2.509, 10.062], [5.155, 6.03, 12.161], [8.192, 1.866, 5.799], [4.702, 2.933, 11.564], [2.261, 3.598, 5.871], [1.16, 7.576, 9.303], [8.988, 4.465, 5.644], [10.201, 8.212, 9.853], [7.474, 7.003, 10.471], [3.941, 2.41, 23.435], [2.773, 1.534, 15.265], [2.652, 4.164, 23.805], [5.48, 7.473, 18.505], [1.275, 4.162, 22.336], [0.153, 9.413, 22.039], [7.933, 5.906, 21.845], [7.927, 9.408, 21.844], [4.432, 2.66, 18.681], [3.937, 9.41, 23.436], [4.731, 3.773, 16.117], [5.406, 5.912, 22.038], [5.092, 7.661, 23.856], [6.801, 4.133, 20.236], [2.679, 9.411, 21.853], [5.714, 4.113, 17.77], [1.697, 6.25, 18.114], [9.328, 4.393, 16.988], [9.898, 2.282, 17.275], [7.897, 7.659, 23.797], [6.705, 0.635, 20.188], [9.49, 9.386, 17.931], [1.274, 7.664, 22.337], [1.474, 7.704, 20.209], [2.646, 0.661, 23.807], [2.892, 9.362, 19.766], [9.282, 7.694, 19.886], [3.943, 5.91, 23.433], [1.935, 1.69, 17.824], [6.526, 4.162, 22.33], [3.967, 0.606, 20.027], [10.338, 7.663, 23.86], [5.093, 4.161, 23.858], [2.649, 7.664, 23.809], [4.404, 5.563, 18.547], [1.575, 9.43, 18.2], [9.186, 9.41, 23.428], [2.683, 5.914, 21.852], [0.155, 2.413, 22.039], [5.402, 9.413, 22.04], [5.732, 7.374, 16.42], [9.188, 2.412, 23.429], [5.427, 0.753, 18.593], [0.171, 0.565, 18.332], [5.089, 0.662, 23.86], [2.735, 2.279, 19.679], [7.896, 0.664, 23.793], [10.336, 0.662, 23.857], [0.3, 7.627, 18.39], [1.938, 4.103, 20.125], [7.899, 4.164, 23.806], [6.753, 7.742, 20.15], [6.519, 0.663, 22.328], [7.93, 2.42, 21.845], [8.123, 9.393, 19.632], [0.158, 5.914, 22.044], [10.34, 4.16, 23.859], [1.381, 0.684, 20.146], [1.272, 0.662, 22.335], [9.187, 5.91, 23.431], [9.186, 0.763, 19.688], [7.4, 4.474, 16.457], [6.522, 7.662, 22.327], [3.426, 8.821, 15.286], [2.775, 5.955, 19.667], [9.416, 6.176, 17.891], [5.098, 0.626, 16.265], [2.681, 2.409, 21.853], [8.202, 5.898, 19.691], [5.403, 2.413, 22.04], [7.993, 2.491, 19.737], [6.798, 5.943, 18.353], [6.04, 6.013, 13.49], [7.881, 8.487, 15.162], [2.032, 7.541, 14.966], [0.54, 0.224, 16.069], [4.001, 7.674, 19.906], [2.048, 5.806, 14.181], [2.9, 10.339, 16.571], [0.413, 2.741, 13.887], [9.757, 9.144, 15.551], [4.217, 9.493, 18.11], [4.6, 2.296, 14.842], [0.654, 4.186, 15.972], [0.338, 4.844, 13.974], [1.0, 2.231, 15.898], [5.874, 6.77, 10.889], [9.107, 4.059, 19.123], [7.164, 6.253, 15.178], [6.844, 2.292, 18.124], [0.554, 7.725, 16.276], [0.098, 8.883, 11.251], [6.722, 9.473, 18.132], [6.154, 9.347, 15.956]]}, "structure_after_r2SCAN": {"cell_angstrom": [10.5, 10.5, 29.0], "elements": "O O O O O O O O Si O Si O O O Si O Si O O Si O Si O O Si Si Si O O O Si O O O Si O Si O O O Si O O O O O O O O Si Si Si Si O Si O O O O Si O O Si O Si O Si O O O Si Si Hf O O Hf Hf O O O O Hf O O O O O Hf O Hf O O O O Hf O O Hf O Hf O Hf O O O O O O Hf O O O O Hf Hf Hf O Hf O O Hf O O O Hf O Hf O O O Hf Hf O O Hf O Hf O O O Hf O Hf O O O Sn O O O In O In O Sn O Sn Sn O O In O O O O In", "tags": "0010101011011011001010000001111001010101011010001010001011110011101010112121222212122121111211212112121222112222121121221121221221221121111212111111111111111111111111", "positions_angstrom": [[5.346, 7.885, 5.458], [6.791, 5.822, 5.859], [7.227, 10.434, 10.496], [0.037, 2.566, 6.674], [7.519, 8.114, 11.705], [3.437, 4.273, 8.093], [9.027, 5.522, 14.524], [1.665, 0.792, 5.706], [3.779, 8.496, 11.281], [6.3, 2.31, 11.502], [1.586, 2.216, 6.468], [7.554, 5.345, 10.039], [0.643, 0.651, 12.437], [2.336, 8.826, 7.205], [7.8, 9.92, 9.074], [1.815, 3.525, 9.934], [7.77, 0.373, 6.307], [4.191, 5.452, 5.835], [3.739, 6.988, 11.867], [1.474, 7.513, 7.681], [4.753, 4.555, 11.206], [8.383, 5.905, 6.128], [7.542, 0.557, 7.903], [5.347, 9.317, 7.655], [9.937, 8.491, 5.918], [5.214, 8.133, 8.77], [2.143, 9.734, 5.844], [10.078, 4.72, 9.336], [5.104, 9.269, 11.78], [2.55, 9.397, 11.771], [10.16, 1.926, 12.394], [5.153, 6.782, 7.854], [8.458, 3.424, 7.994], [3.957, 2.49, 12.621], [2.932, 2.97, 8.908], [0.737, 8.836, 13.664], [5.375, 6.476, 6.257], [6.771, 0.011, 13.038], [8.534, 5.994, 7.754], [3.926, 8.513, 9.649], [9.028, 3.075, 6.496], [6.472, 2.342, 14.14], [9.107, 7.174, 10.05], [8.937, 9.77, 6.008], [0.48, 5.086, 11.744], [9.098, 7.178, 5.382], [3.725, 9.862, 5.403], [1.899, 6.135, 6.902], [9.363, 9.53, 9.049], [8.52, 4.809, 8.864], [6.69, 9.504, 11.75], [2.922, 4.879, 6.662], [5.168, 9.394, 6.026], [10.449, 7.977, 7.373], [7.019, 1.652, 12.815], [0.84, 8.941, 5.14], [6.966, 8.364, 9.098], [-0.372, 2.696, 10.997], [8.637, 1.595, 12.795], [0.411, 4.051, 10.514], [6.382, 10.398, 5.593], [2.355, 1.893, 7.855], [1.035, 9.583, 12.268], [4.122, 2.404, 9.884], [5.084, 6.044, 11.723], [8.192, 1.866, 5.799], [4.78, 2.938, 11.301], [2.261, 3.598, 5.871], [1.176, 7.615, 9.3], [8.988, 4.465, 5.644], [10.217, 8.286, 9.784], [7.489, 7.056, 10.35], [3.63, 2.596, 22.858], [2.608, 1.763, 14.844], [2.341, 4.349, 23.228], [5.208, 7.688, 17.965], [0.965, 4.348, 21.758], [-0.157, 9.598, 21.462], [7.622, 6.091, 21.267], [7.617, 9.593, 21.267], [4.189, 2.856, 18.168], [3.627, 9.596, 22.859], [4.526, 4.017, 15.667], [5.096, 6.097, 21.46], [4.781, 7.846, 23.279], [6.472, 4.305, 19.623], [2.369, 9.596, 21.275], [5.528, 4.325, 17.329], [1.79, 6.892, 17.292], [9.13, 4.488, 16.527], [9.63, 2.45, 16.77], [7.587, 7.845, 23.22], [6.408, 0.798, 19.628], [9.241, 9.571, 17.462], [0.964, 7.849, 21.76], [1.173, 7.832, 19.613], [2.336, 0.846, 23.23], [2.627, 9.542, 19.208], [8.96, 7.883, 19.363], [3.633, 6.096, 22.856], [1.673, 1.899, 17.336], [6.216, 4.348, 21.753], [3.676, 0.787, 19.457], [10.028, 7.849, 23.283], [4.783, 4.347, 23.28], [2.339, 7.849, 23.231], [4.184, 5.764, 18.035], [1.316, 9.652, 17.639], [8.876, 9.596, 22.851], [2.373, 6.1, 21.274], [-0.155, 2.598, 21.462], [5.092, 9.598, 21.463], [5.51, 7.528, 15.886], [8.877, 2.597, 22.852], [5.153, 0.932, 18.033], [-0.102, 0.759, 17.827], [4.779, 0.847, 23.282], [2.487, 2.488, 19.134], [7.586, 0.849, 23.216], [10.026, 0.847, 23.28], [-0.036, 7.875, 17.874], [1.671, 4.344, 19.472], [7.588, 4.35, 23.229], [6.432, 7.987, 19.602], [6.209, 0.848, 21.75], [7.619, 2.605, 21.268], [7.818, 9.58, 19.086], [-0.152, 6.099, 21.467], [10.03, 4.346, 23.282], [1.099, 0.877, 19.6], [0.962, 0.848, 21.758], [8.877, 6.095, 22.854], [8.9, 0.944, 19.167], [7.203, 4.656, 16.032], [6.211, 7.848, 21.75], [3.24, 8.889, 14.966], [2.511, 6.187, 19.028], [9.377, 6.196, 17.559], [4.869, 0.764, 15.784], [2.371, 2.594, 21.276], [7.972, 6.045, 19.165], [5.093, 2.598, 21.462], [7.7, 2.625, 19.189], [6.604, 6.205, 17.82], [6.018, 6.028, 13.008], [7.706, 8.582, 14.723], [1.845, 7.552, 15.11], [0.296, 0.444, 15.588], [3.724, 7.845, 19.4], [1.94, 6.031, 13.949], [2.662, 10.51, 16.031], [0.208, 2.945, 13.568], [9.551, 9.385, 14.943], [3.974, 9.638, 17.61], [4.512, 2.452, 14.529], [0.559, 4.385, 15.662], [0.258, 5.069, 13.682], [0.838, 2.424, 15.483], [5.784, 6.869, 10.434], [8.839, 4.158, 18.667], [7.018, 6.409, 14.75], [6.577, 2.442, 17.559], [0.005, 7.811, 15.826], [0.047, 8.987, 11.183], [6.483, 9.678, 17.538], [5.94, 9.485, 15.37]]}, "run_times": ["melt and quench of 2 cells with the learned potential PET-MAD, 64 runs (166 atoms): 2,500 to 6,075 s each on 4 vCPUs (AMD EPYC, Intel Xeon).", "r²SCAN relaxation, 127 runs (166 atoms): 131 to 1,155 s each on 16 vCPUs (AMD EPYC, Intel Xeon).", "HSE06 single point, 4 runs (166 atoms): 437 to 1,219 s each on 16 vCPUs (AMD EPYC, Intel Xeon)."]}